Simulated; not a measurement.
{"formula": "C8H8Br2CoN4", "space_group": "I4_122", "property": "effective masses", "method": {"name": "r²SCAN+rVV10 without spin–orbit coupling or phonons, as the bare bands' conductivity masses, averaged over each edge's carriers at 300 K", "program": "The DFT code and BoltzTraP2 26.3.1", "known_error": "We have no test on magnets or on bands as narrow as its electrons' and holes', whose masses depend strongly on the functional, and whose real carriers often hop as small polarons."}, "notes": ["A carrier's mass is the harmonic mean over directions.", "The distance to the next band is the least at one k-point, among the states within 0.1 eV of the edge.", "The moments are held in their order, which a real crystal may have lost at 300 K. Another order, even of nearly the same energy, can halve or double a heavy mass.", "Values are capped at 50 mₑ. A heavier mass is only rough, and the interpolation's noise can make it far too light.", "Coordinates of k are in the reciprocal axes of the conventional cell.", "The remaining notes are on the crystal's structure and ground state.", "Without a U, the gap in r²SCAN+rVV10 of a compound with moments on an open d shell can be several times too narrow.", "r²SCAN+rVV10 can choose the wrong magnetic order, or give one to a crystal that really has none."], "caution": "Some of these results are doubtful; see the notes after them.", "values": {"electron_mass_mₑ": "over 50", "electron_masses_by_direction_mₑ": {"in the ab plane": "over 50", "along c": "over 50"}, "electron_density_of_states_mass_mₑ": 21, "effective_density_of_conduction_states_at_300_K_per_cm3": 2.4e+21, "conduction_bottom_at": "near k = (0.35, 0.35, 0)", "distance_to_the_next_conduction_band_of_its_spin_eV": 0.51, "hole_mass_mₑ": "over 50", "hole_masses_by_direction_mₑ": {"in the ab plane": "over 50", "along c": "over 50"}, "hole_density_of_states_mass_mₑ": 21, "effective_density_of_valence_states_at_300_K_per_cm3": 2.5e+21, "valence_top_at": "zone-boundary point k = (0.5, 0.5, 0)", "distance_to_the_next_valence_band_of_its_spin_eV": 0.09}, "structure": {"cell": {"a": 7.478, "c": 19.612}, "sites": [["Co", "4a", 0, 0, 0], ["C", "8f", 0.583, 0.25, 0.125], ["C", "8f", 0.9403, 0.25, 0.125], ["C", "16g", 0.1621, 0.679, 0.9249], ["N", "16g", 0.1418, 0.6581, 0.1743], ["H", "8f", 0.0849, 0.25, 0.125], ["H", "8f", 0.4386, 0.25, 0.125], ["H", "16g", 0.0919, 0.6141, 0.9663], ["Br", "8d", 0.2437, 0.2437, 0]], "relaxed_in": "r²SCAN+rVV10", "starting_structure": "a measured one from the Crystallography Open Database"}, "ground_state": {"method": "r²SCAN+rVV10", "program": "dft", "energy_above_hull_meV_per_atom": 223, "magnetic_order": "antiferromagnetic"}, "notes_on_the_results": {"notes": ["The conduction band comes within 0.02 eV of its bottom at a point near k = (0.36, 0.36, 0) too.", "Electrons, whose edge lies at a point near k = (0.35, 0.35, 0): 160 mₑ in the ab plane and 120 along c, with a harmonic mean of 140. Their band comes within 0.02 eV of that edge at a point near k = (0.36, 0.36, 0), where the gap counts as direct. Their density-of-states mass, with all bands and valleys, is 21.1 mₑ. At the edge's own wavevector, the next band of its spin lies 0.73 eV higher. Among the states within 0.1 eV of the edge, that vertical distance falls to about 0.51 eV.", "The valence band comes within 0.02 eV of its top at a point near k = (0.36, 0.36, 0) too.", "Holes, whose edge lies at the zone-boundary point k = (0.5, 0.5, 0): 320 mₑ in the ab plane and 330 along c, with a harmonic mean of 320. Their band comes within 0.02 eV of that edge at a point near k = (0.36, 0.36, 0), where the gap counts as direct. Their density-of-states mass, with all bands and valleys, is 21.4 mₑ. At the edge's own wavevector, the next band of its spin lies 0.17 eV lower. Among the states within 0.1 eV of the edge, that vertical distance falls to about 0.09 eV.", "HSE06 puts the conduction bottom at Γ, so the electrons' masses may differ from these.", "HSE06 puts the valence top at zone-boundary point k = (0, 0, 1), so the holes' masses may differ from these.", "The gap of these bands, 1.63 eV, is well under HSE06's, 3.60, but HSE06 can overstate the gaps of such compounds, so either may be the nearer."]}, "run_times": {"this_property": ["r²SCAN+rVV10 single point with band energies, 5 runs (46 atoms, 75 k-points, spin-polarised): from 34 s (bands at 1 k-point) to 4.3 min (bands at 320 k-points) on 16 vCPUs (AMD EPYC), summing to 11 min.", "BoltzTraP2, band interpolation and Boltzmann transport (46 atoms, 10 bands, 32 irreducible k-points): 4 s on 4 vCPUs (AMD EPYC).", "Together these used 2.8 vCPU-hours."]}}